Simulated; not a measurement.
{"formula": "YPSe3S", "space_group": "P-1", "property": "one free layer's structure and bands, and the energy to peel it off the crystal", "method": {"name": "r²SCAN+rVV10, with HSE06 for the gap that is marked so", "program": "dft", "known_error": "In our tests its exfoliation energies lay within the wide scatter of measurements for three crystals and 35% under the one measurement for a fourth, the gaps of 11 monolayers were on average a fifth narrower than tunnelling spectra give on a substrate (which itself narrows them), and the ionisation energies of three dichalcogenides were within 0.15 eV of the usual values on a substrate, so that with the narrow gaps their affinities came out 0.4 to 0.6 eV too large, while wide-gap BN's ionisation energy was 1.5 eV too small. Those tests were all without HSE06."}, "notes": ["Here k is in the reciprocal vectors of the layer's cell.", "The layer's values leave out spin–orbit coupling.", "The shortest contact between the crystal's layers is Se–Se.", "The layer was relaxed with about 14 Å of vacuum between its images, keeping its symmetry, and wasn't tested for distortions or unstable vibrations. Its cell is converged to about 0.3% by its stress, with any steps made between relaxations in fixed cells.", "The space group and the ground state are the bulk crystal's, as are the sizes of the errors in the later notes, though their warnings about the method hold for the layer too.", "The remaining notes are on the crystal's structure and ground state.", "The gap in r²SCAN+rVV10 is typically 20 to 30% too narrow, by our tests."], "caution": "Some of these results are doubtful; see the notes after them.", "values": {"exfoliation_energy_meV_per_Å2": 14.8, "exfoliation_energy_meV_per_atom": 54, "layer_band_gap_eV": 1.93, "layer_gap_is_direct": null, "layer_least_direct_gap_eV": 1.98, "layer_least_direct_gap_at": "Γ", "layer_band_gap_hse06_eV": 2.51, "layer_ionisation_energy_eV": 6.3, "layer_electron_affinity_eV": 4.36, "layer_magnetic_order": "none", "layer_thickness_between_outermost_nuclei_Å": 5.56, "layer_strain_when_freed_percent": {"least": -1.7, "greatest": 0.6}, "layer_spacing_in_the_crystal_Å": 7.15, "shortest_contact_between_layers_Å": 3.65}, "structure": {"free_layer": {"layer_group_in_its_standard_setting": "p-1", "cell": {"a": 6.531, "b": 6.639, "gamma": 93.35}, "columns": ["element", "x", "y", "height_Å"], "atoms": [["Y", 0.2071, 0.77, -0.436], ["Y", 0.7929, 0.23, 0.436], ["P", 0.7102, 0.7431, -1.486], ["P", 0.2898, 0.2569, 1.486], ["Se", 0.446, 0.7222, -2.782], ["Se", 0.9225, 0.0068, -1.931], ["Se", 0.3794, 0.2316, -0.653], ["Se", 0.6206, 0.7684, 0.653], ["Se", 0.0775, 0.9932, 1.931], ["Se", 0.554, 0.2778, 2.782], ["S", 0.9012, 0.5079, -1.659], ["S", 0.0988, 0.4921, 1.659]], "relaxed_in": "r²SCAN+rVV10"}, "bulk_crystal": {"cell": {"a": 6.588, "b": 6.67, "c": 7.165, "alpha": 87.01, "beta": 87.03, "gamma": 85.32}, "sites": [["Y", "2i", 0.2052, 0.2227, 0.0638], ["P", "2i", 0.3025, 0.754, 0.7974], ["Se", "2i", 0.0904, 0.0224, 0.736], ["Se", "2i", 0.3792, 0.7657, 0.0959], ["Se", "2i", 0.4275, 0.2619, 0.3874], ["S", "2i", 0.1156, 0.5235, 0.7722]], "relaxed_in": "r²SCAN+rVV10", "starting_structure": "a calculated one from the Open Quantum Materials Database"}}, "ground_state": {"method": "r²SCAN+rVV10", "program": "dft", "energy_above_hull_meV_per_atom": 11, "magnetic_order": "none"}, "notes_on_the_results": {"notes": ["The layer's gap comes out indirect, with its valence top at a point near k = (0.21, −0.06) and its conduction bottom at Γ, but by under 0.1 eV, too little for the method to settle.", "In HSE06, by the DFT code, at the same positions and without spin–orbit coupling, the layer's gap is 2.51 eV, direct or nearly so. The crystal's gap in HSE06 is 2.12 eV.", "The remaining notes are on the crystal's structure and ground state.", "Another structure of this formula, one from OQMD in space group P-1 too but with its atoms arranged differently, lies 9 meV per atom below the crystal."]}, "run_times": {"this_property": ["r²SCAN+rVV10 single point, 7 runs (12 atoms, 4×4×4 k-mesh): 7 to 10 s each on 16 vCPUs (AMD EPYC), summing to 58 s.", "r²SCAN+rVV10 single point, 2 runs (12 atoms, 16 k-points, cell with vacuum): 16 to 19 s each on 4 vCPUs (AMD EPYC).", "r²SCAN+rVV10 relaxation in a fixed cell, 6 runs (12 atoms, 16 k-points, cell with vacuum): from 10 s (5 steps) to 15 s (6 steps) on 16 vCPUs (AMD EPYC), summing to 76 s.", "r²SCAN+rVV10 single point with band energies, 2 runs (12 atoms, 16 k-points, cell with vacuum): 17 s (bands at 44 k-points) and 19 s (bands at 60 k-points) on 16 vCPUs (AMD EPYC).", "HSE06 single point with band energies (12 atoms, 12 k-points, bands at 3 k-points, cell with vacuum): 34 s on 32 vCPUs (AMD EPYC).", "HSE06 single point with band energies (12 atoms, 36 k-points, bands at 7 k-points): 24 s on 16 vCPUs (AMD EPYC).", "Together these used 72 vCPU-minutes."]}}